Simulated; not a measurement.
{"formula": "LiMnBr4", "space_group": "P-1", "property": "refractive index and optical absorption", "method": {"name": "r²SCAN+U+rVV10 by independent particles, moved to HSE06's gap, without excitons, local fields, phonons or spin–orbit coupling", "program": "dft", "known_error": "We have no test on magnets, and in our tests on 54 other crystals with direct gaps over 1.2 eV, it missed the refractive index measured below the gap by 3% on average."}, "notes": ["In a magnet one shift for all transitions is crude, and those within an ion's own shell, which colour many such crystals, are missing. Local fields would lower the index and the absorption most for light polarised perpendicular to its layers. In our tests on four layered semiconductors, that index less the one within the layers was 0.2 to 0.6 too high, so a large birefringence may be half the real one, and a small one many times too small or of the wrong sign.", "The onsets share the error of HSE06's gap. We have no test on such magnets, and in our tests on 44 magnetic insulators of 3d metals HSE06 missed the measured gap by 0.7 eV on average.", "The remaining notes are on the crystal's structure and ground state.", "In our tests on five chlorides and bromides, the gap in r²SCAN with a U was up to 1.5 eV too narrow.", "r²SCAN+U+rVV10 can choose the wrong magnetic order, or give one to a crystal that really has none."], "values": {"refractive_index_at_long_wavelengths": 2.29, "electronic_permittivity": 5.22, "refractive_index_at_589_nm": 2.35, "refractive_index_at_589_nm_by_polarisation": {"at 29° from b": 1.78, "at 25° from a": 2.02, "at 35° from c": 3.06}, "birefringence_at_long_wavelengths": 0.518, "birefringence_at_589_nm": 1.282, "abbe_number": null, "onset_of_direct_absorption_at_1_per_μm_eV": 1.64, "onset_above_band_gap_eV": 0.14, "onset_of_direct_absorption_at_10_per_μm_eV": 1.78, "direct_absorption_at_589_nm_per_μm": 23, "efficiency_of_an_ideal_solar_cell_0.5_μm_thick_by_direct_absorption_percent": 26.9}, "structure": {"cell": {"a": 3.835, "b": 6.486, "c": 6.409, "alpha": 101.43, "beta": 101.85, "gamma": 92.01}, "sites": [["Li", "1a", 0, 0, 0], ["Mn", "1e", 0.5, 0.5, 0], ["Br", "2i", 0.1416, 0.383, 0.2438], ["Br", "2i", 0.4052, 0.1441, 0.7637]], "relaxed_in": "r²SCAN+U+rVV10 (U = 1.7 eV on Mn)", "starting_structure": "a guess, made by putting other elements into another crystal's structure, and relaxing or resizing it with learned potentials"}, "ground_state": {"method": "r²SCAN+U+rVV10", "program": "dft", "energy_above_hull_meV_per_atom": 38, "magnetic_order": "antiferromagnetic"}, "notes_on_the_results": {"notes": ["Every transition is moved up by 0.77 eV, which makes the least direct gap 1.63 eV, as in HSE06. The band gap in HSE06 is 1.50 eV, and without phonons nothing is absorbed between the two.", "The transition across r²SCAN+U+rVV10's least direct gap is forbidden or nearly so: its Kane energy 2|p|²/m is under 0.01 eV. No transition at that point up to 3.0 eV higher has a mean Kane energy of 1 eV.", "The polarisations' onsets lie close together: their spread, from where one reaches 1 per μm to where all do, is 0.04 eV.", "Up to 9 eV, the mean ε₂, smoothed by 0.1 eV, has peaks of 5.7 at 2.0 eV, 2.2 at 3.5 eV, 2.7 at 4.9 eV and 1.5 at 6.6 eV.", "Light of 589 nm lies above the direct gap, so the index there is the real part of a complex one, which we haven't tested and which can change fast with the wavelength. The mean index doesn't rise from 656 nm to 486, where it is 3.02 and 1.73, so it has no Abbe number.", "Sunlight (AM1.5G) offers 29.1 mA/cm² above the band gap of 1.50 eV, of which a film 500 nm thick on a mirror, with no reflection at its front, absorbs 24.4 by direct transitions. With only the radiative loss of a perfect absorber with that gap, a film's efficiency would be 26.9%."]}, "run_times": {"this_property": ["HSE06 single point with band energies (12 atoms, 3×3×3 k-mesh, bands at 13 k-points, spin-polarised): 44 s on 16 vCPUs (Intel Xeon).", "r²SCAN+U+rVV10 single point with independent-particle optics (12 atoms, 160 k-points, 80-point k-mesh for the optics, 112 bands, k·p interpolation between the k-points, spin-polarised): 2.5 min on 16 vCPUs (Intel Xeon).", "r²SCAN+U+rVV10 single point with independent-particle optics (12 atoms, 160 k-points, 1 k-point for the optics, 29 empty bands, spin-polarised): 28 s on 16 vCPUs (AMD EPYC).", "Together these used 59 vCPU-minutes."]}}